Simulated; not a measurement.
{"formula": "(H3O)Cl·5H2O", "space_group": "Pbcm", "property": "spin–orbit splittings at the band edges", "method": {"name": "r²SCAN with spin–orbit coupling", "program": "dft", "known_error": "In our tests on 11 semiconductors with no atom heavier than tellurium, r²SCAN's split-off energies were typically 5% under the measured ones (in Carrier and Wei, arXiv:cond-mat/0403409), while its gaps are usually too narrow, and its spin splittings have had only one test against measurement (Sakano et al., arXiv:1205.3005)."}, "notes": ["The bands, and so the gap, were made self-consistent with spin–orbit coupling, with no atom moved.", "The crystal has an inversion, which with time reversal keeps every level twofold, so no band's spins are split.", "Coordinates of k are in the reciprocal axes of the conventional cell.", "The remaining notes are on the crystal's structure and ground state.", "In a crystal of molecules, the gap in r²SCAN+rVV10 was typically 35 to 45% narrower than by G₀W₀ in our tests."], "structure": {"cell": {"a": 6.017, "b": 6.244, "c": 18.013}, "sites": [["O", "4d", 0.0779, 0.0684, 0.25], ["O", "4d", 0.4087, 0.3185, 0.25], ["O", "8e", 0.136, 0.6314, 0.6143], ["O", "8e", 0.4148, 0.5321, 0.1319], ["H", "4d", 0.2741, 0.2153, 0.25], ["H", "8e", 0.0161, 0.6707, 0.5802], ["H", "8e", 0.0845, 0.5241, 0.7062], ["H", "8e", 0.2176, 0.5203, 0.5878], ["H", "8e", 0.312, 0.6547, 0.1281], ["H", "8e", 0.3803, 0.0577, 0.5891], ["H", "8e", 0.4044, 0.0881, 0.7025], ["Cl", "4c", 0.2421, 0.25, 0]], "relaxed_in": "r²SCAN+rVV10", "starting_structure": "a calculated one from the Materials Project"}, "values": {"r²SCAN_gap_without_the_coupling_eV": 5.86, "r²SCAN_gap_with_the_coupling_eV": 5.85, "valence_top_at": "near k = (0.5, 0.42, 0)", "conduction_bottom_at": "Γ", "valence_spin_splitting_meV": 0, "valence_spin_splitting_coefficient_α_eV_Å": 0, "conduction_spin_splitting_meV": 0, "conduction_spin_splitting_coefficient_α_eV_Å": 0}, "ground_state": {"method": "r²SCAN+rVV10", "program": "dft", "energy_above_hull_meV_per_atom": 2, "magnetic_order": "none"}, "notes_on_the_results": {"notes": ["Without the coupling, neither edge is a threefold level that lies clear of the other bands, so no split-off energy is given."]}, "run_times": {"this_property": ["r²SCAN single point, 2 runs (80 atoms): 11 s (18 k-points) and 12 s (60 k-points) on 16 vCPUs (Intel Xeon).", "r²SCAN single point with band energies, 3 runs (80 atoms, 18 k-points): from 10 s (bands at 14 k-points) to 26 s (bands at 48 k-points) on 16 vCPUs (Intel Xeon), summing to 49 s.", "r²SCAN+SOC single point with band energies (80 atoms, 18 k-points, with a search for the band edges over many further k-points): 30 s on 16 vCPUs (Intel Xeon).", "Together these used 27 vCPU-minutes."]}}